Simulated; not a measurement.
{"formula": "Rb2CoO3", "space_group": "Cmce", "property": "refractive index and optical absorption", "method": {"name": "r²SCAN+U by independent particles, moved to HSE06's gap, without excitons, local fields, phonons or spin–orbit coupling", "program": "dft", "known_error": "We have no test on magnets, and in our tests on 54 other crystals with direct gaps over 1.2 eV, it missed the refractive index measured below the gap by 3% on average."}, "notes": ["In a magnet one shift for all transitions is crude, and those within an ion's own shell, which colour many such crystals, are missing.", "The onsets share the error of HSE06's gap. In our tests on 44 magnetic insulators of 3d metals, HSE06 missed the measured gap, mostly an edge of absorption, by 0.7 eV on average, and was usually too wide.", "The remaining notes are on the crystal's structure and ground state.", "In our tests on oxides, the gap in r²SCAN with a U missed measured ones by 0.5 eV on average, and was about as often too wide as too narrow.", "r²SCAN+U can choose the wrong magnetic order, or give one to a crystal that really has none."], "values": {"refractive_index_at_long_wavelengths": 1.9, "electronic_permittivity": 3.61, "refractive_index_at_589_nm": 2.01, "refractive_index_at_589_nm_by_polarisation": {"along a": 1.99, "along b": 2.01, "along c": 2.04}, "birefringence_at_long_wavelengths": 0.045, "birefringence_at_589_nm": 0.052, "abbe_number": 8.7, "onset_of_direct_absorption_at_1_per_μm_eV": 3.11, "onset_above_band_gap_eV": 0.02, "onset_of_direct_absorption_at_10_per_μm_eV": 3.14, "direct_absorption_at_589_nm_per_μm": 0, "efficiency_of_an_ideal_solar_cell_0.5_μm_thick_by_direct_absorption_percent": 3.3}, "structure": {"cell": {"a": 5.846, "b": 11.825, "c": 13.163}, "sites": [["Rb", "8f", 0, 0.0587, 0.1405], ["Rb", "8f", 0, 0.1363, 0.5751], ["Co", "8f", 0, 0.2432, 0.3293], ["O", "8e", 0.25, 0.2733, 0.25], ["O", "8f", 0, 0.0988, 0.3606], ["O", "8f", 0, 0.1682, 0.9356]], "relaxed_in": "r²SCAN+U (U = 2.3 eV on Co)", "starting_structure": "a calculated one from the Materials Cloud three-dimensional crystals database, as copied in the data set Massive Atomic Diversity"}, "ground_state": {"method": "r²SCAN+U", "program": "dft", "energy_above_hull_meV_per_atom": 0, "magnetic_order": "antiferromagnetic"}, "notes_on_the_results": {"notes": ["Every transition is moved up by 1.30 eV, which makes the least direct gap 3.11 eV, as in HSE06. The band gap in HSE06 is 3.09 eV, and without phonons nothing is absorbed between the two.", "The transition across r²SCAN+U's least direct gap is weak: its Kane energy 2|p|²/m is 0.06 eV, as a mean over polarisations (0.00 along a, 0.01 along b and 0.19 along c). Several states lie at each end, and the Kane energy is summed over those at one end. The first transition at that point whose mean Kane energy is 1 eV or more lies 1.21 eV higher. But absorption is strong just above that gap, so the transition across the least direct gap doesn't describe the edge.", "Up to 10 eV, the mean ε₂, smoothed, has peaks of 2.8 at 3.6 eV, 6.1 at 4.5 eV, 2.3 at 5.9 eV and 3.9 at 6.9 eV.", "Sunlight (AM1.5G) offers 1.4 mA/cm² above the band gap of 3.09 eV, of which a film 500 nm thick on a mirror, with no reflection at its front, absorbs 1.3. With only the radiative loss of a perfect absorber with that gap, a film's efficiency would be 3.3%."]}, "run_times": {"this_property": ["HSE06 single point with band energies (48 atoms, 8 k-points, bands at 5 k-points, spin-polarised): 1.9 min on 32 vCPUs (AMD EPYC).", "r²SCAN+U single point with independent-particle optics, 2 runs (48 atoms, 60 k-points, spin-polarised): 3.6 min (1 k-point for the optics, 115 empty bands) and 67 min (217 empty bands) on 16 vCPUs (AMD EPYC).", "Together these used 20 vCPU-hours."]}}